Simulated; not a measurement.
{"formula": "La5Pt2Bi", "space_group": "I4/mcm", "property": "plasma frequency and Fermi velocity", "method": {"name": "r²SCAN", "program": "The DFT code and BoltzTraP2 26.3.1", "known_error": "In our tests on 28 metals, its plasma frequencies missed the measured ones by 13% in the median and were mostly too high, most of all in the magnets Fe and FeSn, at 1.7 and 2.6 times the measured."}, "notes": ["BoltzTraP2 interpolated the bands from 728 irreducible k-points. The sums over the Fermi surface are at 300 K, without spin–orbit coupling. The plasma frequency is Drude's, unscreened. All electrons are taken to have one mean free path λ, which isn't calculated. Correlations that make electrons heavier are left out.", "These are the figures of the magnetic order that is given, and can change much with that order."], "caution": "The crystal's structure or ground state is in some doubt; see the notes after the results.", "values": {"plasma_frequency_eV": 2.14, "rms_fermi_velocity_1e5_m_per_s": 2.54, "resistivity_times_mean_free_path_1e-16_ohm_m2": 30.0, "lowest_plasma_frequency_eV": 1.72, "highest_plasma_frequency_eV": 2.32, "resistivity_times_mean_free_path_along_best_axis_1e-16_ohm_m2": 26.6, "resistivity_times_mean_free_path_along_worst_axis_1e-16_ohm_m2": 40.1, "spin_polarisation_of_current_percent": 11}, "structure": {"cell": {"a": 8.305, "c": 14.155}, "sites": [["La", "4c", 0, 0, 0], ["La", "16l", 0.1548, 0.6548, 0.1351], ["Pt", "8h", 0.3561, 0.8561, 0], ["Bi", "4a", 0, 0, 0.25]], "relaxed_in": "r²SCAN", "starting_structure": "a calculated one from the Alexandria database"}, "ground_state": {"method": "r²SCAN", "program": "dft", "energy_above_hull_meV_per_atom": 23, "magnetic_order": "ferromagnetic"}, "notes_on_the_results": {"notes": ["The plasma frequency is 2.32 eV in the ab plane and 1.72 along c, with a root mean square of 2.14.", "The resistivity times λ is 26.6 × 10⁻¹⁶ Ω m² in the ab plane and 40.1 along c, with a harmonic mean of 30.0.", "The mean plasma frequency is 1.60 eV for the majority spin and 1.43 eV for the minority spin, which add in squares. In these sums the two spins have 0.41 and 0.42 states per eV and atom, with root-mean-square velocities of 2.69 and 2.39 × 10⁵ m/s. With one relaxation time, the current's spin polarisation is 11%, in favour of the majority spin.", "The remaining notes are on the crystal's structure and ground state.", "DFT often gives a metal weak moments that the real one lacks, so this one's may not be real."]}, "run_times": {"this_property": ["r²SCAN single point with band energies, 10 runs (16 atoms, 200 k-points, spin-polarised): from 33 s (bands at 50 k-points) to 5.0 min (bands at 320 k-points) on 16 vCPUs, summing to 25 min.", "BoltzTraP2, band interpolation and Boltzmann transport, 5 runs (16 atoms): from 3 s (22 bands, 22 irreducible k-points) to 9 s (23 bands, 728 irreducible k-points) on 4 vCPUs (AMD EPYC), summing to 23 s.", "Together these used 6.8 vCPU-hours."]}}